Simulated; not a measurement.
{"formula": "RaAl2Cl8", "space_group": "P2/c", "property": "relaxed structure and formation energy", "method": {"name": "r²SCAN+rVV10", "program": "dft", "known_error": "On layered crystals in our tests, it missed measured formation enthalpies by 0.08 eV per atom and volumes by 1.9% on average."}, "notes": ["The values with spin–orbit coupling rest on a further run, with no atom moved. All the others leave it out.", "The hull is built from a list of measured and predicted phases of these elements, in the same method. Most of those were relaxed by a learned potential and then loosely by DFT, which in a few left the potential's cell as it was.", "A label such as Cl1 counts that element's sites, in the structure's order.", "The formation energy is relative to bcc Ra, fcc Al and Cl₂ molecules.", "Nearly all the compounds of Ra from which the hull is built are copies of like elements' compounds, so a missing competing phase is likelier than usual.", "Radium has no stable isotope, so this crystal is radioactive.", "The gap of a halide in r²SCAN+rVV10 is typically 25 to 35% too narrow, by our tests."], "caution": "Some of these results are doubtful; see the notes after them.", "structure": {"cell": {"a": 8.011, "b": 6.995, "c": 12.293, "beta": 104.15}, "sites": [["Ra", "2e", 0, 0.1463, 0.25], ["Al", "4g", 0.2279, 0.2892, 0.954], ["Cl", "4g", 0.0458, 0.2318, 0.5981], ["Cl", "4g", 0.282, 0.4277, 0.4059], ["Cl", "4g", 0.3054, 0.2639, 0.1328], ["Cl", "4g", 0.3516, 0.0838, 0.8712]], "relaxed_in": "r²SCAN+rVV10", "before_relaxation": {"source": "a guess, made by putting other elements into another crystal's structure, with its cell estimated from like compounds, by learned potentials and a fit to DFT's volumes", "space_group": "P2/c", "cell": {"a": 8.01, "b": 7.257, "c": 12.559, "beta": 100.87}, "sites": [["Ra", "2e", 0, 0.1705, 0.25], ["Al", "4g", 0.2124, 0.2645, 0.9497], ["Cl", "4g", 0.0578, 0.2146, 0.5861], ["Cl", "4g", 0.2726, 0.4761, 0.3837], ["Cl", "4g", 0.3028, 0.2676, 0.1224], ["Cl", "4g", 0.3355, 0.0487, 0.8762]]}}, "values": {"formation_energy_eV_per_atom": -2.174, "energy_above_hull_meV_per_atom": 0, "cohesive_energy_eV_per_atom": 3.96, "band_gap_eV": 6.06, "gap_is_direct": false, "least_direct_gap_eV": 6.1, "density_g_per_cm3": 2.8, "volume_Å3_per_atom": 30.36, "magnetic_order": "none", "formation_energy_with_spin_orbit_eV_per_atom": -2.173, "band_gap_with_spin_orbit_eV": 6.06, "least_direct_gap_with_spin_orbit_eV": 6.11, "dimensions_of_bonding": 2, "is_polar": false, "nearest_neighbours_Å": {"Al–Cl": 2.14, "Ra–Cl": 3.23}, "neighbours": {"Ra": "8 Cl at 3.23 to 3.31 Å", "Al": "4 Cl (3 at 2.14 and 1 at 2.17 Å) [AlCl₄ tetrahedron]", "Cl1": "1 Al at 2.17 Å and 1 Ra at 3.31 Å", "Cl2": "1 Al at 2.14 Å and 1 Ra at 3.25 Å", "Cl3": "1 Al at 2.14 Å and 1 Ra at 3.23 Å", "Cl4": "1 Al at 2.14 Å and 1 Ra at 3.27 Å"}, "lowest_mixture_of_other_formulas": [{"formula": "AlCl3", "space_group": "C2/m", "share_of_atoms": 0.727, "formation_energy_eV_per_atom": -1.856, "structure_is_from": "the Materials Project"}, {"formula": "RaCl2", "space_group": "Pnma", "share_of_atoms": 0.273, "formation_energy_eV_per_atom": -2.971, "structure_is_by_analogy": true}], "energy_above_that_mixture_meV_per_atom": -15}, "notes_on_the_results": {"notes": ["DFT reaches this structure both by itself and after a learned potential has taken the relaxation's first steps. No distortion of lower symmetry was looked for, except any that an order of spins or orbitals brings, so the crystal may be unstable against one.", "The crystal's relaxation moved far from the starting structure.", "Through its 8 Cl, Ra shares edges with 2 Al, and corners with 4 Al. Through its 4 Cl, Al shares an edge with 1 Ra, and corners with 2 Ra.", "The strongest bonds, judged by their lengths, form layers, and the shortest contact between those is Cl–Cl at 3.64 Å.", "Another structure of this formula, one built by analogy with a form of MgAl₂Cl₈, in space group C2/c, lies 3 meV per atom above the crystal, which counts as a tie, and its volume is about 2% larger.", "No moments survive from a start with parallel spins.", "The band gap is indirect, from the zone-boundary point k = (0.5, 0, 0) to Γ. The least direct gap lies at Γ. Here k is in the reciprocal axes of the conventional cell."]}, "run_times": {"relaxation_and_ground_state": ["The learned potential PET-MAD, first guess at the structure, which DFT may not use (22 atoms): 16 s on 4 vCPUs (AMD EPYC).", "r²SCAN+rVV10 single point, 2 runs (22 atoms, 18 k-points, spin-polarised): 23 to 24 s each on 16 vCPUs (AMD EPYC).", "r²SCAN+rVV10 single point (22 atoms, 12 k-points): 33 s on 4 vCPUs (AMD EPYC).", "r²SCAN+rVV10 relaxation, 5 runs (22 atoms): from 36 s (18 k-points, 2 steps) to 2.0 min (12 k-points, 7 steps) on 16 vCPUs, summing to 6.6 min.", "r²SCAN+rVV10 single point with band energies, 3 runs (22 atoms, 18 k-points): from 22 s (bands at 20 k-points) to 43 s (bands at 44 k-points) on 16 vCPUs (Intel Xeon), summing to 92 s.", "r²SCAN+rVV10+SOC single point with band energies (22 atoms, 12 k-points, bands at 10 k-points): 2.3 min on 16 vCPUs (Intel Xeon).", "Together these used 3.1 vCPU-hours."]}}